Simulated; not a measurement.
{"material": "amorphous Ge₁₄Se₅₀Te₃₆", "nominal_atomic_percent": {"Ge": 14.0, "Se": 50.0, "Te": 36.0}, "how_its_cells_were_made": "A learned potential (a NEP) cooled 6 melts of about 100 atoms (starting temperature 1200 K) at 0.7 K/ps, under 0.3 GPa, and another, PET-MAD, annealed them. VASP, in r²SCAN+rVV10 without spin, then relaxed each glass's atoms and volume at 0 K. The melts were cooled under a load, which was chosen to bring six trial glasses near their measured densities. So fast a quench leaves more disorder than a real glass has, and the composition may really crystallise or unmix.", "cell": "Number 6 of 6. One cell's values scatter about the glass's.", "atoms_in_the_cell": {"Ge": 14, "Se": 50, "Te": 36}, "structure": {"method": "A learned potential's quench, last relaxed in r²SCAN+rVV10 by our DFT code.", "cubic_cell_side_angstrom": 14.951, "positions_angstrom": {"Ge": [[9.52, 3.38, 4.25], [6.48, 2.21, 8.38], [12.05, 8.71, 0.47], [9.44, 2.71, 7.82], [13.57, 4.64, 9.5], [10.84, 0.12, 14.43], [6.4, 12.3, 5.16], [9.67, 3.19, 0.65], [12.56, 11.72, 14.82], [3.5, 9.53, 5.72], [3.59, 7.93, 12.26], [7.41, 5.52, 2.85], [4.28, 8.85, 9.05], [6.28, 8.63, 4.38]], "Se": [[1.35, 9.41, 4.86], [11.47, 13.46, 1.12], [0.56, 9.67, 10.9], [9.07, 5.69, 4.55], [1.95, 10.08, 1.04], [12.09, 8.25, 9.0], [0.13, 5.96, 10.78], [4.77, 7.75, 14.32], [13.5, 10.27, 1.53], [3.46, 10.69, 7.74], [3.99, 5.81, 11.23], [11.02, 3.58, 13.71], [10.91, 7.43, 2.12], [13.39, 2.76, 10.97], [5.33, 2.06, 10.45], [7.41, 8.7, 11.25], [12.08, 8.5, 5.64], [11.45, 8.94, 11.17], [2.47, 13.36, 3.12], [1.24, 8.35, 12.71], [4.3, 9.91, 11.17], [3.71, 4.06, 7.8], [5.34, 1.67, 13.98], [12.54, 1.83, 14.43], [2.25, 2.32, 11.43], [4.66, 2.08, 6.86], [12.69, 12.5, 6.17], [8.0, 4.89, 0.62], [11.11, 3.09, 2.53], [8.76, 1.0, 0.33], [11.3, 5.45, 9.39], [8.06, 13.07, 3.63], [4.74, 7.47, 5.78], [8.3, 9.34, 5.35], [1.79, 4.03, 4.49], [4.93, 10.63, 3.93], [13.6, 4.57, 7.1], [10.85, 10.25, 14.02], [13.03, 7.13, 13.9], [5.03, 14.02, 5.95], [6.61, 7.67, 2.24], [7.62, 4.21, 7.72], [14.35, 13.95, 10.56], [7.51, 2.14, 3.86], [10.88, 2.52, 5.97], [8.27, 0.66, 8.21], [10.61, 3.11, 9.82], [14.16, 12.6, 13.37], [2.72, 7.14, 8.73], [14.46, 0.8, 3.07]], "Te": [[6.47, 12.88, 11.6], [14.6, 14.48, 0.51], [9.48, 7.39, 11.86], [10.62, 14.68, 11.85], [1.78, 2.74, 8.92], [3.72, 0.44, 3.94], [4.4, 10.17, 0.27], [3.73, 4.54, 1.73], [0.19, 2.8, 6.05], [0.22, 13.65, 4.34], [12.97, 11.78, 10.08], [7.21, 10.9, 7.17], [14.92, 8.03, 8.98], [7.06, 1.52, 12.29], [5.36, 4.89, 13.2], [7.8, 4.49, 12.09], [1.87, 8.1, 2.63], [11.21, 12.76, 8.29], [11.33, 10.81, 4.88], [14.56, 0.04, 8.28], [9.2, 12.39, 11.32], [7.55, 12.43, 14.78], [14.01, 5.46, 0.6], [13.02, 7.33, 3.54], [6.72, 7.86, 8.88], [0.33, 3.64, 12.47], [3.09, 13.54, 9.76], [1.88, 13.83, 7.19], [5.29, 13.52, 1.02], [1.83, 2.43, 2.33], [1.76, 6.06, 0.1], [2.03, 0.62, 14.42], [8.24, 11.02, 2.14], [5.76, 13.52, 8.94], [3.25, 12.98, 14.18], [5.65, 3.93, 4.04]]}}, "density": {"method": "The volume that VASP's r²SCAN+rVV10 gave after the learned potential's quench.", "known_error": "It was about 4% under the measured density in 32 chalcogenide glasses and films.", "g_per_cm3": 4.75}, "thermal_conductivity": {"method": "Calculated by the harmonic theory of Allen and Feldman, in r²SCAN+rVV10 without spin, by our plane-wave PAW DFT code. That relaxed the cell's atoms again at its volume, to 0.003 eV/Å, and found its force constants by perturbation theory, at 300 eV and Γ. They were interpolated to 4×4×4 wavevectors, with the long-ranged forces of the Born charges. A mode's diffusivity sums its couplings to the others by the heat flux, and we gave that sum's delta function a Gaussian's standard deviation of 0.32 meV, which is four spacings of the lower half of the modes. The modes have Bose–Einstein statistics, and the structure is frozen at every temperature. Anharmonicity, the long free paths of sound waves, any electrons' heat and a film's interfaces are left out.", "known_error": "It usually reads low, and it failed its check on changes. For about 35 chalcogenide glasses and films at room temperature, it gave a median of about 0.75 of the measured value, and 0.6 to 1.15 for eight in ten. Most bulk selenides read about 0.7, as did Ge₂Sb₂Te₅, the best-measured film, while one laboratory's films and two Te-rich glasses mostly read high. It followed the changes among bulk Ge–Ga–Se glasses, but among like tellurides it did worse than assuming none. Other temperatures are unchecked, and many such glasses soften or crystallise below 600 K.", "cautions": ["Some of these results are doubtful; see the notes after them."], "at_300_k_w_per_m_k": 0.136, "along_x_y_and_z_at_300_k_w_per_m_k": [0.125, 0.12, 0.163], "by_temperature_w_per_m_k": {"100 K": 0.127, "150 K": 0.133, "200 K": 0.135, "250 K": 0.136, "300 K": 0.136, "400 K": 0.137, "500 K": 0.137, "600 K": 0.137}, "notes_on_the_results": {"cautions": ["In this cell, some interpolated modes away from Γ are imaginary, and are left out."]}}, "dielectric_response": {"method": "Perturbation theory in r²SCAN+rVV10 by our DFT code, on one shifted k-point, with the ions' part from the harmonic modes at Γ. One soft mode can dominate that part in a cell.", "known_error": "These weren't checked against measurements, and defect levels in a quenched cell's gap can inflate them. In 99 chalcogenide cells the electronic constant was a median 6% above that of a method in VASP, and the static one 9%. In this cell, the program warned that the k-points may be too few for this response.", "electronic_dielectric_constant": 11.0, "static_dielectric_constant": 21.9, "mean_born_charges_e": {"Ge": 2.49, "Se": -1.03, "Te": 0.47}}, "run_times": ["r²SCAN+rVV10 relaxation, perturbation theory with a field and Allen–Feldman sums in our DFT code (100 atoms): 3,565 s on 16 vCPUs (AMD EPYC)."]}